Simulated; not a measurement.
{"formula": "Zn2P2O7", "space_group": "P-1", "property": "spin–orbit splittings at the band edges", "method": {"name": "r²SCAN with spin–orbit coupling", "program": "dft", "known_error": "In our tests on 11 semiconductors with no atom heavier than tellurium, r²SCAN's split-off energies were typically 5% under the measured ones (in Carrier and Wei, arXiv:cond-mat/0403409), while its gaps are usually too narrow, and its spin splittings have had only one test against measurement (Sakano et al., arXiv:1205.3005)."}, "notes": ["The bands, and so the gap, were made self-consistent with spin–orbit coupling, with no atom moved.", "The crystal has an inversion, which with time reversal keeps every level twofold, so no band's spins are split.", "Coordinates of k are in the reciprocal axes of the conventional cell.", "The remaining notes are on the crystal's structure and ground state.", "The gap in r²SCAN is typically 20 to 30% too narrow, by our tests."], "values": {"r²SCAN_gap_without_the_coupling_eV": 4.64, "r²SCAN_gap_with_the_coupling_eV": 4.64, "valence_top_at": "zone-boundary point k = (0.5, 0, 0)", "conduction_bottom_at": "Γ", "valence_spin_splitting_meV": 0, "valence_spin_splitting_coefficient_α_eV_Å": 0, "conduction_spin_splitting_meV": 0, "conduction_spin_splitting_coefficient_α_eV_Å": 0}, "structure": {"cell": {"a": 4.561, "b": 5.083, "c": 5.598, "alpha": 101.76, "beta": 100.49, "gamma": 100.63}, "sites": [["Zn", "2i", 0.4721, 0.3421, 0.7135], ["P", "2i", 0.0904, 0.7914, 0.7905], ["O", "1a", 0, 0, 0], ["O", "2i", 0.2148, 0.3868, 0.3752], ["O", "2i", 0.2735, 0.617, 0.9221], ["O", "2i", 0.2755, 0.9559, 0.6505]], "relaxed_in": "r²SCAN", "starting_structure": "a calculated one from the Open Quantum Materials Database"}, "ground_state": {"method": "r²SCAN", "program": "dft", "energy_above_hull_meV_per_atom": 8, "magnetic_order": "none"}, "notes_on_the_results": {"notes": ["Without the coupling, neither edge is a threefold level that lies clear of the other bands, so no split-off energy is given.", "The remaining notes are on the crystal's structure and ground state.", "The crystal's relaxation began in space group P1 with 11 atoms in the primitive cell, and ended within 0.03 Å of the higher symmetry of space group P-1.", "The crystal lies 8 meV per atom above another structure of this formula, one from the Materials Project in space group Pbcm."]}, "run_times": {"this_property": ["r²SCAN+SOC single point with band energies (11 atoms, 80 k-points, with a search for the band edges over many further k-points): 15 s on 16 vCPUs (AMD EPYC)."]}}